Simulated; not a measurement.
{"formula": "Fr2BiInI6", "space_group": "Fm-3m", "property": "refractive index and optical absorption", "method": {"name": "r²SCAN with spin–orbit coupling, by independent particles, without excitons, local fields or phonons", "program": "dft"}, "notes": ["Optical spectrum by independent particles, in the DFT code with r²SCAN and spin–orbit coupling, on the structure that r²SCAN+rVV10 relaxed, without excitons, local fields or phonons. Each transition is smeared by 0.1 eV, which limits how well an onset is placed.", "The remaining notes are on the crystal's structure and ground state.", "Nearly all the compounds of Fr from which the hull is built are copies of like elements' compounds, so a missing competing phase is likelier than usual.", "The ground state's two gaps alone don't show whether spin–orbit coupling has inverted the bands.", "Without spin–orbit coupling, the gap in r²SCAN+rVV10 of a compound of Pb, Bi or Po can be far wider than the real one, as it is in PbTe and Bi₂Te₃."], "caution": "Some of these results are doubtful; see the notes after them.", "values": {"refractive_index_at_589_nm": null, "onset_of_direct_absorption_at_1_per_μm_eV": null}, "structure": {"cell": {"a": 12.426}, "sites": [["Fr", "8c", 0.25, 0.25, 0.25], ["Bi", "4a", 0, 0, 0], ["In", "4b", 0.5, 0.5, 0.5], ["I", "24e", 0.2468, 0, 0]], "relaxed_in": "r²SCAN+rVV10", "starting_structure": "a guess, made by putting other elements into another crystal's structure, with its cell estimated from like compounds, by learned potentials and a fit to DFT's volumes"}, "ground_state": {"method": "r²SCAN+rVV10", "program": "dft", "energy_above_hull_meV_per_atom": 31, "magnetic_order": "none"}, "notes_on_the_results": {"notes": ["Since the spectrum couldn't be moved to HSE06's gap, none of the figures in these notes is given as a value.", "The coupling has inverted r²SCAN's bands, as their symmetry shows, so the gap has closed and opened again. A shift would move such a gap the wrong way. So the spectrum isn't moved to HSE06's gap. r²SCAN's least direct gap is 0.26 eV with the coupling and 0.29 without, and its band gap 0.26 and 0.29.", "Averaged over polarisations, absorption reaches 1 per μm (10⁴ cm⁻¹) at 0.36 eV, which is 0.11 eV above the band gap of 0.26 eV, and 10 per μm at 0.72 eV. At 589 nm (2.10 eV) it is 27 per μm.", "Up to 7 eV, the mean ε₂, smoothed by 0.1 eV, has peaks of 12 at 0.8 eV and 3.1 at 3.6 eV.", "With the ions held, the mean permittivity is 14.09 in the static limit, for a long-wave index of 3.75. At 589 nm the refractive index is 1.70. That photon's energy lies above the direct gap, so the index there is the real part of a complex one, and can change fast with the wavelength. The index doesn't rise from 656 nm to 486, where it is 1.92 and 1.79, so it has no Abbe number.", "Sunlight (AM1.5G) offers 69.0 mA/cm² above the band gap of 0.26 eV, of which a film 500 nm thick on a mirror, with no reflection at its front, absorbs 67.8. With only the radiative loss of a perfect absorber with that gap, the film's efficiency would be 3.2%.", "Without the coupling, by the same functional and shift, absorption would reach 1 per μm at 0.44 eV, which is 0.15 eV above its band gap of 0.29 eV; at 589 nm the absorption would be 52 per μm and the index 2.04; the film's efficiency would be 4.4%."], "on_the_method": {"known_error": "Our tests don't cover a spectrum that fails its checks."}}, "run_times": {"this_property": ["r²SCAN single point, 2 runs (10 atoms): 19 s (3×3×3 k-mesh) and 26 s (5×5×5 k-mesh) on 4 vCPUs (Intel Xeon).", "r²SCAN single point with band energies, 3 runs (10 atoms, 4×4×4 k-mesh): from 10 s (bands at 5 k-points) to 46 s (bands at 20 k-points) on 4 vCPUs, summing to 83 s.", "HSE06 single point with band energies, 2 runs (10 atoms, 3×3×3 k-mesh): 12 s (bands at 1 k-point) and 19 s (bands at 2 k-points) on 32 vCPUs (Intel Xeon).", "r²SCAN+SOC single point with band energies (10 atoms, 3×3×3 k-mesh, with a search for the band edges over many further k-points): 2.6 min on 16 vCPUs (Intel Xeon).", "r²SCAN+SOC ground state and band symmetries (10 atoms, 4×4×4 k-mesh): 2.5 min on 16 vCPUs (Intel Xeon).", "r²SCAN+SOC single point with independent-particle optics (10 atoms, 5×5×5 k-mesh, 20×20×20 k-mesh for the optics, 156 empty bands): 86 min on 32 vCPUs (Intel Xeon).", "r²SCAN single point with independent-particle optics (10 atoms, 5×5×5 k-mesh, 20×20×20 k-mesh for the optics, 78 empty bands): 3.7 min on 16 vCPUs (AMD EPYC).", "r²SCAN single point with independent-particle optics (10 atoms, 4×4×4 k-mesh, 78 empty bands, k·p interpolation between the k-points): 21 min on 4 vCPUs (Intel Xeon).", "Together these used 50 vCPU-hours."]}}